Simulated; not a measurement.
{"formula": "Sn5O2(PO4)2", "space_group": "P-1", "property": "Seebeck coefficient against doping and temperature", "of": {"carriers": "holes"}, "method": {"name": "Boltzmann equation at a constant relaxation time, on HSE06's bands with spin–orbit coupling, as our own script fitted them to its levels and r²SCAN's", "program": "The DFT code and BoltzTraP2 26.3.1", "known_error": "In our only tests with gaps over 1 eV in r²SCAN, on three oxides and TiCoSb, whose gaps reach 2.2 eV, it fell short of all 14 measured coefficients, typically by a third. Our checks add no k-points between the lines that a note describes, so a value can occasionally be off by several times what they show, above all where many bands cross near an edge, as in a supercell."}, "notes": ["Each mass is that of one parabolic band with as many holes and the same conductivity or Seebeck coefficient.", "The values without an axis are for grains of all orientations side by side. In so low a symmetry the axes are the conductivity's principal ones, which are found anew at each doping and temperature.", "While one sign of carrier conducts, the coefficient depends on how the relaxation time changes with energy, and not on its length. The second set of values has scattering in proportion to the density of states, which in doped crystals missed measurements by more, nearly always falling short, and sometimes had the wrong sign.", "Doping only moves the Fermi level in the static crystal's bands, which is crude at 10²¹ per cm³. Phonon drag and polarons are left out, and whether the crystal can be so doped or so heated isn't calculated.", "The remaining notes are on the crystal's structure and ground state.", "The gap in r²SCAN is typically 20 to 30% too narrow, by our tests."], "caution": "Some of these results are doubtful; see the notes after them.", "values": {"net_doping_per_cm3": [1e+18, 1e+19, 1e+20, 1e+21], "seebeck_coefficient_microvolt_per_K": {"300 K": [602, 405, 218, 67], "600 K": [700, 502, 306, 130], "900 K": [754, 556, 359, 173]}, "seebeck_coefficient_with_scattering_by_density_of_states_microvolt_per_K": {"300 K": [522, 325, 139, 31], "600 K": [636, 438, 244, 94], "900 K": [707, 509, 314, 146]}, "seebeck_coefficient_by_axis_microvolt_per_K": {"best conducting": {"300 K": [590, 393, 204, 59], "600 K": [694, 496, 301, 134], "900 K": [759, 560, 364, 187]}, "second": {"300 K": [649, 452, 261, 87], "600 K": [721, 523, 326, 129], "900 K": [752, 554, 355, 152]}, "third": {"300 K": [611, 414, 229, null], "600 K": [693, 495, 298, 106], "900 K": [728, 529, 331, null]}}, "conductivity_over_relaxation_time_1e18_per_ohm_m_s": {"300 K": [0.015, 0.15, 1.3, 8.0], "600 K": [0.0092, 0.092, 0.89, 6.9], "900 K": [0.0073, 0.073, 0.72, 6.2]}, "conductivity_over_relaxation_time_by_axis_1e18_per_ohm_m_s": {"best conducting": {"300 K": [0.032, 0.31, 2.8, 15], "600 K": [0.018, 0.18, 1.7, 13], "900 K": [0.014, 0.14, 1.4, 12]}, "second": {"300 K": [0.0075, 0.075, 0.74, 6.5], "600 K": [0.0063, 0.063, 0.62, 5.4], "900 K": [0.0052, 0.052, 0.52, 4.5]}, "third": {"300 K": [0.0049, 0.048, 0.45, null], "600 K": [0.0032, 0.031, 0.3, 2.3], "900 K": [0.0023, 0.023, 0.23, null]}}, "fermi_level_below_the_valence_band_top_eV": {"300 K": [-0.12, -0.06, 0.01, 0.1], "600 K": [-0.31, -0.19, -0.07, 0.08], "900 K": [-0.51, -0.34, -0.15, 0.05]}, "conductivity_mass_in_electron_masses": {"300 K": [1.9, 1.9, 2.1, 3.5], "600 K": [3.0, 3.1, 3.2, 4.1], "900 K": [3.8, 3.9, 3.9, 4.5]}, "seebeck_mass_in_electron_masses": {"300 K": [2.3, 2.3, 2.4, 2.3], "600 K": [2.5, 2.5, 2.5, 2.5], "900 K": [2.5, 2.5, 2.5, 2.5]}, "highest_power_factor_over_relaxation_time_1e10_W_per_m_K2_s": {"300 K": 6.9, "600 K": 12, "900 K": 19}, "doping_at_that_power_factor_per_cm3": {"300 K": 2e+20, "600 K": 5e+20, "900 K": 1e+21}, "seebeck_coefficient_at_that_power_factor_microvolt_per_K": {"300 K": 165, "600 K": 172, "900 K": 173}, "gap_of_these_bands_eV": 3.53}, "structure": {"cell": {"a": 7.209, "b": 7.233, "c": 12.994, "alpha": 88.56, "beta": 86.54, "gamma": 61.73}, "sites": [["Sn", "2i", -0.0023, 0.3064, 0.3349], ["Sn", "2i", 0.062, 0.7664, 0.3684], ["Sn", "2i", 0.1964, 0.194, 0.8819], ["Sn", "2i", 0.325, 0.6928, 0.1249], ["Sn", "2i", 0.4432, 0.7828, 0.6414], ["P", "2i", 0.0617, 0.8029, 0.8954], ["P", "2i", 0.4768, 0.2385, 0.6223], ["O", "2i", 0.061, 0.7084, 0.212], ["O", "2i", 0.0792, 0.7089, 0.0062], ["O", "2i", 0.1112, 0.6266, 0.8172], ["O", "2i", 0.1154, 0.9093, 0.6494], ["O", "2i", 0.1673, 0.025, 0.1144], ["O", "2i", 0.2232, 0.8839, 0.8808], ["O", "2i", 0.3194, 0.4737, 0.6134], ["O", "2i", 0.3473, 0.7908, 0.3051], ["O", "2i", 0.3582, 0.1197, 0.6655], ["O", "2i", 0.4105, 0.8519, 0.4824]], "relaxed_in": "r²SCAN", "starting_structure": "a calculated one from the Materials Project"}, "ground_state": {"method": "r²SCAN", "program": "dft", "energy_above_hull_meV_per_atom": 0, "magnetic_order": "none"}, "notes_on_the_results": {"notes": ["The bands are r²SCAN's, corrected by a fit to HSE06's own levels at 37 k-points. Near the edges the fit misses a point that is left out of it by about 3 meV, on average.", "The bands have a gap of 3.53 eV, against a gap of 3.01 eV in r²SCAN with spin–orbit coupling.", "The sums count the calculated bands' states within 1.2 eV of the band edges, with BoltzTraP2's limit on the Fermi function's argument (fd._FD_XMAX) set to 60. For the second set, our script finds the mean squared velocity at each energy in bins of 0.005 meV, on up to eight randomly shifted k-meshes.", "BoltzTraP2 interpolated the bands from 338 k-points that symmetry leaves distinct, and misses further points near the edges by about 3 meV. The crystal's lattice planes lie up to 13.0 Å apart, so each k-point near a band edge was put on a line of 12 across the zone, at right angles to those planes. As a check, the sums were repeated with lines of half as many, and with a Fourier series that is smoother from one line to the next, each time with other random shifts. That changes the given tables of Seebeck coefficients and conductivities by 5% or less, with a coefficient's size taken as at least 86 μV/K and at most 500. Any that it changes by over 5%, or doesn't give, is null, as is an axis's coefficient wherever its conductivity is. So is any mass or power factor that rests on one, or itself changes by over 10%, or whose best doping isn't settled.", "The highest power factor is sought among the dopings of 10¹⁷ to 10²¹ per cm³ that give the coefficient the carriers' own sign, and leave the Fermi level within 0.5 eV of the gap. At 900 K it is still rising at one of those limits."]}, "run_times": {"this_property": ["r²SCAN+SOC single point with band energies, 6 runs (34 atoms, 18 k-points): from 25 s (bands at 4 k-points) to 85 s (bands at 54 k-points) on 16 vCPUs, summing to 6.2 min.", "Gaussian-process model of a hybrid's correction to the bands, 3 runs: 1 to 2 s each on 4 vCPUs (AMD EPYC), summing to 4 s.", "HSE06+SOC single point with band energies, 5 runs (34 atoms, 12 k-points, bands at 6 k-points, light settings): 5.3 to 8.0 min each on 8 vCPUs (AMD EPYC), summing to 33 min.", "r²SCAN+SOC single point with band energies, 4 runs (34 atoms, 18 k-points, bands at 48 k-points): 3.5 to 6.2 min each on 16 vCPUs (Intel Xeon), summing to 19 min.", "BoltzTraP2, band interpolation and Boltzmann transport, 3 runs (34 atoms, 12 bands): from 12 s to 17 s (both of those: 338 irreducible k-points) on 4 vCPUs (AMD EPYC), summing to 44 s.", "Together these used 11 vCPU-hours."]}}